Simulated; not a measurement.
{"formula": "Zr2N", "space_group": "R-3m", "property": "electric field gradients and quadrupole couplings", "method": {"name": "r²SCAN", "program": "dft", "known_error": "In our tests on 74 crystals, none a known magnet or with a U, 83 quadrupole couplings lay typically 10% from the measured ones, but small ones can be far off, and in four salts with nearly degenerate d orbitals Fe's Mössbauer splittings were mostly 1.6 to 3 times too large."}, "notes": ["The gradients are for atoms at rest. Vzz is the tensor's principal value of largest size. A coupling is the size of eQVzz/h, for the isotope's tabulated quadrupole moment Q (Stone, IAEA, INDC(NDS)-0833, 2021).", "The gradients are those of the magnetic state, whose order, uneven filling of the orbitals or slight distortion can give a site a gradient or an asymmetry that the structure's symmetry forbids. Where it makes a site's atoms differ, the largest is given. An NQR line leaves out the hyperfine field of that order, which would split it."], "caution": "Some of these results are doubtful; see the notes after them.", "structure": {"cell": {"a": 3.28, "c": 15.842}, "sites": [["Zr", "6c", 0, 0, 0.2549], ["N", "3a", 0, 0, 0]], "relaxed_in": "r²SCAN", "starting_structure": "a calculated one from the Alexandria database"}, "values": {"sites": {"Zr": {"Vzz_1e21_V_per_m2": -0.62, "asymmetry": 0.0, "isotope": "91Zr", "quadrupole_coupling_size_MHz": 2.65, "highest_NQR_line_MHz": 0.794}, "N": {"Vzz_1e21_V_per_m2": 0.23, "asymmetry": 0.0, "Vzz_axis": "along c", "isotope": "14N", "quadrupole_coupling_size_MHz": 0.112, "highest_NQR_line_MHz": 0.084}}}, "ground_state": {"method": "r²SCAN", "program": "dft", "energy_above_hull_meV_per_atom": 76, "magnetic_order": "antiferromagnetic"}, "notes_on_the_results": {"notes": ["By Löwdin's projections, N's p orbital along the axis of Vzz holds 1.38 electrons, and the two across it 1.40 each on average. These counts move charge from anions to cations, so they compare only between sites with like neighbours, and to about 0.03 electron. In our tests an imbalance of under 0.2 electron followed the gradient poorly.", "At Zr, a coarser mesh of k-points may change the gradient by up to a quarter, or by 0.04 × 10²¹ V/m² where it is small.", "The remaining notes are on the crystal's structure and ground state.", "The crystal lies 76 meV per atom above another structure of this formula, one from the Materials Project in space group P4_2/mnm.", "Only some starts reach its moments, and DFT often gives such a metal moments that the real one lacks, so this one's may not be real."]}, "run_times": {"this_property": ["r²SCAN single point with electric field gradients, 2 runs (6 atoms, spin-polarised): 17 s (2,000 k-points) and 35 s (4,563 k-points) on 16 vCPUs.", "r²SCAN single point (6 atoms, 2,000 k-points, spin-polarised): 37 s on 16 vCPUs (Intel Xeon).", "Together these used 24 vCPU-minutes."]}}